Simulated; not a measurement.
{"formula": "Ca2Pb", "space_group": "Pnma", "property": "point defect", "of": {"defect": "In on Pb's site"}, "method": {"name": "HSE06 supercell at one k-point, with the atoms held where r²SCAN left them after a search in PBEsol, and corrected for its size", "program": "VASP 6.6.1, with our DFT code for the band gap and the permittivities, our DFT code for the step to the valence-band top, and pydefect 0.10.1 for the correction", "known_error": "Only two deep acceptors' levels were checked, which were 0.06 and 0.13 eV deeper than measured. Any check of this hybrid's levels against measurement, here or in the notes, used r²SCAN's step from the supercell's highest filled level to the valence-band top. None was repeated with the hybrid's own step, which is used here. That step is calculated in our DFT code, and is taken to be the same in VASP."}, "notes": ["Charges from +1 to −1 were calculated, in a supercell of 48 atoms whose images lie 12.5 Å apart. There, at one mean-value k-point, away from Γ, VASP relaxed eight defect structures with PBEsol, and then, with r²SCAN, the best at each charge that the defect held. A relaxation stops, often at its first step in the second functional, once it is predicted to gain under 4 meV more in the first or 8 meV in the second, and that gain is counted. One that runs out of steps may have up to 50 meV left. The size correction (after Kumagai and Oba) uses a static permittivity of 23 to 28 by axis, from our DFT code's perturbation theory with r²SCAN. That functional gives this crystal a direct gap of only 0.31 eV, so the permittivity is a rough one, from a coarse k-mesh that avoids the points of high symmetry.", "Only the nearest neighbours are listed, so longer bonds may be left out.", "The remaining notes are on the crystal's structure and ground state.", "The ground state's two gaps alone don't show whether spin–orbit coupling has inverted the bands.", "Without spin–orbit coupling, the gap in r²SCAN of a compound of Pb, Bi or Po can be far wider than the real one, as it is in PbTe and Bi₂Te₃.", "With spin–orbit coupling a gap in r²SCAN is usually too narrow, unless the bands are inverted, so it needn't be nearer the real one than the gap without."], "caution": "Some of these results are doubtful; see the notes after them.", "structure": {"cell": {"a": 7.991, "b": 5.111, "c": 9.581}, "sites": [["Ca", "4c", 0.021, 0.25, 0.184], ["Ca", "4c", 0.1575, 0.25, 0.5717], ["Pb", "4c", 0.2507, 0.25, 0.8928]], "relaxed_in": "r²SCAN", "starting_structure": "a calculated one from the Materials Project"}, "values": {"host_band_gap_eV": 0.36, "stable_charges": [0, -1], "transition_levels": [{"charges": "0/-1", "above_valence_band_eV": null, "below_conduction_band_eV": null}]}, "ground_state": {"method": "r²SCAN", "program": "our DFT code", "energy_above_hull_meV_per_atom": 0, "magnetic_order": "none"}, "notes_on_the_results": {"notes": ["VASP then ran HSE06 on two of the defect's structures and on the perfect cell, with the atoms held. Those are the states that were stable in r²SCAN or might become so, and the hybrid hasn't tested any other charge. The valence-band top is the perfect cell's highest level, moved by HSE06's own step from its k-point to the true top, and the gap of 0.4 eV is HSE06's by our DFT code. These values leave out spin–orbit coupling, which narrows the ground state's gap by 0.12 eV. The step from the perfect cell's highest filled level to the valence-band top is 0.23 eV, by two HSE06 runs in our DFT code on r²SCAN's structures: the perfect supercell at its one k-point, and the crystal's own cell on a k-mesh. Having only one k-point shifts that level, usually downwards through the exact exchange, and counting the step from it cancels that error.", "A carrier is widely spread in the hybrid. In so small a cell its exchange with itself and the size correction then make its level too deep, so that isn't settled. In our tests such acceptors came out 0.15 to 0.35 eV deeper than measured.", "As the Fermi level rises through the gap, the defect's charge goes from 0 to −1. (0/−1) isn't settled, and came out 0.05 eV above the valence-band top and 0.31 eV below the conduction-band bottom. No positive state was found to be stable in the gap.", "Counting from the valence-band top, the study from r²SCAN's energies, in the same gap, has (0/−1) shallow, under 0.01 eV from the valence-band top by a hydrogen-like model.", "At a charge of −1, it has 9 Ca at 3.13 to 3.70 Å, where Pb had 9 Ca at 3.16 to 3.72 Å. At a charge of 0, with one unpaired electron, it has 9 Ca at 3.14 to 3.71 Å, where Pb had 9 Ca at 3.16 to 3.72 Å.", "At a charge of 0 a carrier has a wide orbital, which in so small a cell gains up to 0.08 eV too much by exchange with itself, so it may be bound that much less."]}, "run_times": {"this_property": ["Our DFT code, r²SCAN single point (12 atoms, 24 k-points): 11 s on 4 vCPUs (AMD EPYC).", "Our DFT code, HSE06 single point with band energies (12 atoms, 54 k-points, bands at 3 k-points): 3.8 min on 16 vCPUs (AMD EPYC).", "Our DFT code, r²SCAN single point with band energies (12 atoms, 54 k-points, bands at 4 k-points): 16 s on 4 vCPUs (AMD EPYC).", "Our DFT code, r²SCAN DFPT permittivity and Born charges with their ground state (12 atoms, 45 k-points): 4.2 min on 16 vCPUs (AMD EPYC).", "Our DFT code, r²SCAN DFPT Γ-point phonons with their ground state (12 atoms, 45 k-points): 14 min on 16 vCPUs (AMD EPYC).", "pydefect, finite-size charge corrections, 8 runs: 2 to 3 s each on 4 vCPUs, summing to 17 s.", "Our DFT code, HSE06 single point of the perfect supercell for the step to the valence-band top (48 atoms, 1 k-point): 35 s on 16 vCPUs (Intel Xeon).", "Our DFT code, HSE06 single point with band edges for the step to the valence-band top (12 atoms, 60 k-points): 30 s on 16 vCPUs (Intel Xeon).", "Its runs, timed or not, include those on the perfect crystal, and the semilocal search for the defect's structures."]}}